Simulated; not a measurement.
{"formula": "SnSe", "space_group": "Pnma", "property": "point defect", "of": {"defect": "Sn on Se's site"}, "method": {"name": "r²SCAN+rVV10 supercell at one k-point, searched from several starting structures in PBEsol, corrected for its size, and set against HSE06's band edges", "program": "VASP 6.6.1, with our DFT code for the band edges and the permittivity, and pydefect 0.10.1 for the correction"}, "notes": ["Charges from +4 to −2 were calculated, in a supercell of 48 atoms whose images lie 10.0 Å apart. There, at one mean-value k-point, away from Γ, VASP relaxed 26 defect structures with PBEsol, and then, with r²SCAN+rVV10, the best at each charge that the defect held. A relaxation stops, often at its first step in the second functional, once it is predicted to gain under 4 meV more in the first or 8 meV in the second, and that gain is counted. One that runs out of steps may have up to 50 meV left. The size correction (after Kumagai and Oba) uses a static permittivity of 26 to 37 by axis."], "caution": "Some of these results are doubtful; see the notes after them.", "values": {"host_band_gap_eV": 1.04, "stable_charges": [4, 0, -1, -2], "further_charges_may_be_stable": true, "transition_levels": [{"charges": "+4/0", "above_valence_band_eV": 0.25, "below_conduction_band_eV": 0.8}, {"charges": "0/-1", "above_valence_band_eV": 0.65, "below_conduction_band_eV": 0.39}, {"charges": "-1/-2", "above_valence_band_eV": 0.78, "below_conduction_band_eV": 0.26}], "formation_energy_with_fermi_level_at_valence_band_top_eV": {"+4": 0.47, "+3": 0.95, "+2": 1.27, "+1": 1.28, "0": 1.46, "-1": 2.11, "-2": 2.88}, "formation_energy_with_fermi_level_in_mid_gap_eV": 1.46, "growth_for_these_energies": {"favours_the_defect": "most", "chemical_potentials_from_elements_at_0_K_eV": {"Sn": 0.0, "Se": -0.96}, "in_equilibrium_with": ["elemental Sn"]}, "opposite_growth": {"chemical_potentials_from_elements_at_0_K_eV": {"Sn": -0.58, "Se": -0.37}, "in_equilibrium_with": ["solid SnSe₂ from the Materials Project"], "adds_to_formation_energy_eV": 1.17}, "unpaired_electrons": {"+4": 0, "0": 0, "-1": 1, "-2": 0}, "capture_of_a_carrier": {"charge_before": 4, "captures": "electron", "zero_phonon_line_eV": 0.57, "relaxation_energy_eV": 0.16, "mean_phonon_energy_meV": 12, "huang_rhys_factor": 13.4, "classical_barrier_to_nonradiative_capture_eV": 0.26, "emission_peak_if_radiative_eV": 0.41, "emission_width_at_300_K_eV": 0.22}}, "structure": {"cell": {"a": 11.528, "b": 4.121, "c": 4.577}, "sites": [["Sn", "4c", 0.1179, 0.25, 0.1162], ["Se", "4c", 0.3536, 0.25, 0.0145]], "relaxed_in": "r²SCAN+rVV10", "starting_structure": "a calculated one from the Open Quantum Materials Database"}, "ground_state": {"method": "r²SCAN+rVV10", "program": "our DFT code", "energy_above_hull_meV_per_atom": 0, "magnetic_order": "none"}, "notes_on_the_results": {"notes": ["Aligned by the mean electrostatic potential, HSE06's valence-band top lies 0.12 eV below r²SCAN+rVV10's, and its conduction-band bottom 0.06 eV above r²SCAN+rVV10's, whose gap is 0.87 eV with the supercell's settings. These values leave out spin–orbit coupling, which narrows the ground state's gap by 0.03 eV. Unless it is said below, a deep level stays put while those edges move, so its depth changes by that edge's shift.", "The level (+4/0) takes more than one electron at once (negative U), and there the charge +3 lies 0.23 eV higher, +2 lies 0.31 eV higher and +1 lies 0.07 eV higher.", "At a charge of −2, it has 6 Sn at 2.85 to 3.26 Å, where Se had 3 Sn at 2.77 Å. At a charge of −1, with one unpaired electron and 30% of the atoms' spin on one Sn, it has 6 Sn at 2.86 to 3.44 Å, where Se had 4 Sn at 2.76 to 3.48 Å. At a charge of 0, it has 5 Sn at 2.89 to 3.30 Å, where Se had 4 Sn at 2.76 to 3.46 Å. At a charge of +4, it has 2 Se at 2.80 to 2.84 Å and 4 Sn at 2.92 to 3.35 Å, where Se had 4 Sn at 2.76 to 3.48 Å (of which 1 Sn is now 5.07 Å away), and lies 1.8 Å off the site.", "At a charge of +4 the defect can capture an electron from the conduction-band bottom, which frees 0.57 eV. The atoms then move, by 3.1 amu^½ Å in mass-weighted distance, and give 0.16 eV to phonons, so the emission peaks at 0.41 eV. Of that relaxation, 0.05 eV is the correction for the cell's size, mostly for the ions' polarisation beyond it. The motion and its forces are only those within the cell. By the forces that set off that motion, the phonons' mean energy is 12 meV, and so the Huang–Rhys factor is 13. That makes the band 0.10 eV wide at half its height in the cold, and 0.22 eV at 300 K. The two states' parabolas cross 0.26 eV up, which is the classical barrier to capture without light. Any error in HSE06's gap passes into these energies. This capture is at the level (+4/+3), 0.47 eV above the valence-band top and 0.57 eV below the conduction-band bottom. That isn't among the levels above, since the state at a charge of +3 misses being stable by 0.23 eV where it comes nearest. In that state, with one unpaired electron and 38% of the atoms' spin on two Sn, it has 2 Se at 2.86 to 2.94 Å and 4 Sn at 2.95 to 3.30 Å, where Se had 4 Sn at 2.76 to 3.48 Å (of which 1 Sn is now 4.86 Å away), and lies 1.7 Å off the site. Stiff modes rule the phonons' mean energy, so the Huang–Rhys factor is a lower bound. In our tests in GaN, this method's emission peaks were 0.15 to 0.9 eV too low.", "That near the valence-band top, and at so high a charge, (+4/0) may not lie in the gap at all, given the error of the correction for the cell's size. That near the conduction-band bottom, and at so high a charge, (−1/−2) may not lie in the gap at all, given the error of the correction for the cell's size.", "The charge −1 is stable by only 0.06 eV, which is within this method's error, so it may not be stable at all. No charge more positive than +4 was calculated, though it may reach one, so a level may be missing, and the formation energy too high. Only the nearest neighbours are listed, so longer bonds may be left out.", "The remaining notes are on the crystal's structure and ground state.", "The crystal's relaxation began in space group Pmc2_1 with 8 atoms in the primitive cell, and ended within 0.03 Å of the higher symmetry of space group Pnma.", "At its size, the gap in r²SCAN+rVV10 is typically 20 to 40% too narrow, by our tests, and can be under half the real one."], "on_the_method": {"known_error": "This sort of defect wasn't checked systematically, but donors' levels deeper than 0.1 eV were 0.4 eV from measured ones on average, and anion vacancies' 0.6 eV; formation energies were 0.5 eV off for Schottky and Frenkel pairs, nearly all in halides, and a like calculation of neutral oxygen vacancies was 0.8 eV off."}}, "run_times": {"this_property": ["Our DFT code, r²SCAN single point, 2 runs (8 atoms): 8 s (48 k-points) and 13 s (192 k-points) on 4 vCPUs (AMD EPYC).", "Our DFT code, r²SCAN single point with band energies, 3 runs (8 atoms, 48 k-points): from 11 s (bands at 27 k-points) to 17 s (bands at 50 k-points) on 4 vCPUs (AMD EPYC), summing to 45 s.", "Our DFT code, HSE06 single point with band energies (8 atoms, 72 k-points, bands at 5 k-points): 94 s on 16 vCPUs (AMD EPYC).", "Our DFT code, r²SCAN single point with band energies (8 atoms, 96 k-points, bands at 4 k-points): 16 s on 4 vCPUs (Intel Xeon).", "Our DFT code, r²SCAN DFPT Γ-point phonons, permittivity and Born charges with their ground state (8 atoms, 100 k-points, 440-point k-mesh for the density and further k-points of its own for the field's response): 2.2 min on 16 vCPUs (AMD EPYC).", "pydefect, finite-size charge corrections, 31 runs: 2 to 3 s each on 4 vCPUs (AMD EPYC), summing to 74 s.", "Its runs, timed or not, include those on the perfect crystal, and any on an element, but not those behind its hull of competing phases."]}}